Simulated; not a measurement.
{"formula": "V6WCr2", "space_group": "P-1", "property": "plasma frequency and Fermi velocity", "method": {"name": "r²SCAN", "program": "The DFT code and BoltzTraP2 26.3.1", "known_error": "In our tests on 28 metals, its plasma frequencies missed the measured ones by 13% in the median and were mostly too high, most of all in the magnets Fe and FeSn, at 1.7 and 2.6 times the measured."}, "notes": ["BoltzTraP2 interpolated the bands from 11858 irreducible k-points. The sums over the Fermi surface are at 300 K, without spin–orbit coupling. The plasma frequency is Drude's, unscreened. All electrons are taken to have one mean free path λ, which isn't calculated. Correlations that make electrons heavier are left out.", "These are the figures of the magnetic order that is given, and can change much with that order.", "The remaining notes are on the crystal's structure and ground state.", "r²SCAN puts the magnetic metals Cr, Fe and Co too low in energy beside many of their compounds, so one that has been made can seem unstable, most of all where that element is among its competing phases."], "caution": "Some of these results are doubtful; see the notes after them.", "values": {"plasma_frequency_eV": 3.89, "rms_fermi_velocity_1e5_m_per_s": 2.78, "resistivity_times_mean_free_path_1e-16_ohm_m2": 10.1, "lowest_plasma_frequency_eV": 3.44, "highest_plasma_frequency_eV": 4.36, "resistivity_times_mean_free_path_along_best_axis_1e-16_ohm_m2": 8.39, "resistivity_times_mean_free_path_along_worst_axis_1e-16_ohm_m2": 12.4}, "structure": {"cell": {"a": 2.594, "b": 6.535, "c": 7.258, "alpha": 79.74, "beta": 89.47, "gamma": 82.36}, "sites": [["V", "2i", 0.217, 0.3387, 0.1139], ["V", "2i", 0.3251, 0.0018, 0.6599], ["V", "2i", 0.4471, 0.6602, 0.229], ["W", "1a", 0, 0, 0], ["Cr", "2i", 0.1122, 0.6651, 0.5548]], "relaxed_in": "r²SCAN", "starting_structure": "a calculated one from the Alexandria database"}, "ground_state": {"method": "r²SCAN", "program": "dft", "energy_above_hull_meV_per_atom": 41, "magnetic_order": "antiferromagnetic"}, "notes_on_the_results": {"notes": ["The plasma frequency is 4.36 eV at 10° from a, 3.81 at 13° from b and 3.44 at 12° from the normal to the ab plane, with a root mean square of 3.89. On their own k-mesh, these sums have 1.00 states per eV and atom at the Fermi level.", "The resistivity times λ is 8.39 × 10⁻¹⁶ Ω m² at 10° from a, 10.3 at 16° from b and 12.4 at 9° from the normal to the ab plane, with a harmonic mean of 10.1.", "These figures aren't quite converged: between the two densest k-meshes that were used, the lowest, the middle and the highest plasma frequency differ by 0.18, 0.15 and 0.16 eV, and their root mean square by 4%.", "The remaining notes are on the crystal's structure and ground state.", "Only some starts reach its moments, and DFT often gives such a metal moments that the real one lacks, so this one's may not be real."]}, "run_times": {"this_property": ["r²SCAN single point with band energies, 51 runs (18 atoms, 420 k-points, spin-polarised): from 79 s (bands at 378 k-points) to 2.8 min (bands at 325 k-points) on 16 vCPUs (AMD EPYC), summing to 1.9 h.", "BoltzTraP2, band interpolation and Boltzmann transport, 3 runs (18 atoms, 32 bands): from 6 s (162 irreducible k-points) to 15 s (1,298 irreducible k-points) on 4 vCPUs (AMD EPYC), summing to 28 s.", "BoltzTraP2, band interpolation and Boltzmann transport, 2 runs (18 atoms, 32 bands): 44 s (3,782 irreducible k-points) and 6.7 min (11,858 irreducible k-points) on 32 vCPUs (AMD EPYC).", "Together these used 34 vCPU-hours."]}}